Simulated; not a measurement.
{"formula": "C10H10Br2Cl6N2Sn", "space_group": "P2_1/c", "property": "refractive index and optical absorption", "method": {"name": "r²SCAN+rVV10 by independent particles, moved to HSE06's gap, without excitons, local fields, phonons or spin–orbit coupling", "program": "dft", "known_error": "In our tests on three crystals of molecules or rare-gas atoms the refractive index was 6 to 9% too high, partly because their relaxed cells are denser than the measured ones."}, "notes": ["The onsets rest on HSE06's gap, which is too narrow in such crystals, and leave out excitons, which lower a real edge and so take back much of that error, or reverse it. In our two tests, that gap lay 0.3 and 0.4 eV above the measured edge of absorption.", "The remaining notes are on the crystal's structure and ground state.", "In a crystal of molecules, the gap in r²SCAN+rVV10 was typically 35 to 45% narrower than by G₀W₀ in our tests."], "values": {"refractive_index_at_long_wavelengths": 1.79, "electronic_permittivity": 3.21, "refractive_index_at_589_nm": 1.83, "refractive_index_at_589_nm_by_polarisation": {"at 9° from c": 1.79, "along b": 1.85, "nearly perpendicular to the bc plane": 1.86}, "birefringence_at_long_wavelengths": 0.066, "birefringence_at_589_nm": 0.069, "abbe_number": 24, "onset_of_direct_absorption_at_1_per_μm_eV": 4.35, "onset_above_band_gap_eV": 0.14, "onset_of_direct_absorption_at_10_per_μm_eV": 4.57, "direct_absorption_at_589_nm_per_μm": 0, "efficiency_of_an_ideal_solar_cell_0.5_μm_thick_by_direct_absorption_percent": 0.0}, "structure": {"cell": {"a": 8.929, "b": 10.678, "c": 11.102, "beta": 118.15}, "sites": [["N", "4e", 0.2628, 0.1862, 0.4101], ["H", "4e", 0.1414, 0.1538, 0.3501], ["H", "4e", 0.2284, 0.1801, 0.7663], ["H", "4e", 0.2778, 0.7118, 0.382], ["H", "4e", 0.3915, 0.6151, 0.7988], ["H", "4e", 0.468, 0.6034, 0.6005], ["Sn", "2a", 0, 0, 0], ["C", "4e", 0.3199, 0.2195, 0.8628], ["C", "4e", 0.3613, 0.1278, 0.5285], ["C", "4e", 0.4093, 0.7402, 0.4412], ["C", "4e", 0.4714, 0.663, 0.8936], ["C", "4e", 0.4855, 0.1799, 0.9366], ["Br", "4e", 0.2606, -0.0014, 0.5782], ["Cl", "4e", 0.0536, 0.5277, 0.3022], ["Cl", "4e", 0.0926, 0.7152, 0.5731], ["Cl", "4e", 0.2897, 0.0756, 0.1357]], "relaxed_in": "r²SCAN+rVV10", "starting_structure": "a measured one from the Crystallography Open Database"}, "ground_state": {"method": "r²SCAN+rVV10", "program": "dft", "energy_above_hull_meV_per_atom": 195, "magnetic_order": "none"}, "notes_on_the_results": {"notes": ["Every transition is moved up by 0.82 eV, which makes the least direct gap 4.21 eV, as in HSE06. That is also its band gap.", "The transition across r²SCAN+rVV10's least direct gap, at Γ, is forbidden or nearly so: its Kane energy 2|p|²/m is under 0.01 eV. The first transition at that point whose mean Kane energy is 1 eV or more lies 0.67 eV higher.", "Some polarisation reaches 1 per μm at 4.31 eV, and at 4.40 eV all of them do, a spread of 0.08 eV. The first polarisation lies at 11° from c and the last at 50° from a, 79° apart.", "Up to 11 eV, the mean ε₂, smoothed by 0.1 eV, has peaks of 2.8 at 4.9 eV, 1.9 at 6.6 eV, 3.9 at 7.3 eV and 3.5 at 9.8 eV."]}, "run_times": {"this_property": ["HSE06 single point with band energies (62 atoms, 6 k-points, bands at 6 k-points): 44 s on 32 vCPUs (Intel Xeon).", "r²SCAN+rVV10 single point with independent-particle optics (62 atoms, 24 k-points, 324 bands, k·p interpolation between the k-points): 1.8 min on 16 vCPUs (Intel Xeon).", "r²SCAN+rVV10 single point with independent-particle optics (62 atoms, 24 k-points, 1 k-point for the optics, 99 empty bands): 68 s on 16 vCPUs (Intel Xeon).", "Together these used 70 vCPU-minutes."]}}